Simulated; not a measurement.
{"formula": "Rb2BaThO4", "space_group": "P2/m", "property": "Bader charges", "method": {"name": "r²SCAN, with Bader's analysis of the density", "program": "our DFT code", "known_error": "In our tests on over 100 crystals, our DFT code's and VASP's mean charges of an element differed by 0.01 e in the median, and by about 0.3 e at most, in perchlorates, where our DFT code's match a calculation with all the electrons."}, "notes": ["A Bader charge is not an oxidation state: in a salt it's usually smaller, and in an alloy it also counts how the atoms share the space.", "Our own script averages the atoms' charges, and gives any maximum of the density on a bond between two like atoms of a non-metal or metalloid to those atoms.", "The values leave out spin–orbit coupling.", "The remaining notes are on the crystal's structure and ground state.", "The gap in r²SCAN is typically 20 to 30% too narrow, by our tests.", "With spin–orbit coupling a gap in r²SCAN is usually too narrow, so it needn't be nearer the real one than the gap without."], "structure": {"cell": {"a": 6.735, "b": 3.781, "c": 6.938, "beta": 109.7}, "sites": [["Rb", "1a", 0, 0, 0], ["Rb", "1e", 0.5, 0.5, 0], ["Ba", "1f", 0, 0.5, 0.5], ["Th", "1g", 0.5, 0, 0.5], ["O", "2m", 0.2772, 0, 0.683], ["O", "2n", 0.2985, 0.5, 0.3142]], "relaxed_in": "r²SCAN", "starting_structure": "a calculated one from the Alexandria database"}, "values": {"mean_charges_e": {"Rb": 0.81, "Ba": 1.5, "Th": 2.62, "O": -1.43}, "mean_basin_volumes_Å3": {"Rb": 26.4, "Ba": 24.7, "Th": 19.2, "O": 17.4}}, "ground_state": {"method": "r²SCAN", "program": "our DFT code", "energy_above_hull_meV_per_atom": 10, "magnetic_order": "none"}, "run_times": {"this_property": ["Our DFT code, r²SCAN single point with Bader charges (8 atoms, 240 k-points): 15 s on 4 vCPUs (Intel Xeon)."]}}